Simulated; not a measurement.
{"formula": "Co0.25Zn0.75Pt", "space_group": "P4/mmm", "property": "random alloy", "of": {"alloy": "Co1-xZnxPt", "x": 0.75}, "method": {"name": "r²SCAN on a special quasirandom cell of 64 atoms, at 0 K and without the entropy of mixing", "program": "The DFT code, and icet 4.0 for the arrangement", "known_error": "We have no test on such alloys, and in our tests on eight alloys of two metals, the mixing energy missed the measured or fitted one by 17 meV per atom on average, and by 48 in Cu–Au."}, "notes": ["The cell's spins were started in the ferromagnetic order that was found for CoPt. No other start was tried, so a lower state may exist, and a real alloy's spins may be disordered. The mixing energy is taken from each end member's own lowest state, which for PtZn has no moments.", "In our tests on metals, r²SCAN made strong magnets' moments 14% too large on average, and gave moments to many that have no magnetic order, which can also shift a mixing energy.", "The distances are means over each shared site's 12 nearest atoms.", "The formation energy is relative to hcp Zn, ferromagnetic fcc Co (lower in r²SCAN than its usual form) and fcc Pt.", "r²SCAN puts the magnetic metals Cr, Fe and Co too low in energy beside many of their compounds, so one that has been made can seem unstable, most of all where that element is among its competing phases. In our tests, the formation energies of CoSb, Co₂P, Zr₂Co, HfCo₂, FeGe, FeSi and Cr₃Si lay about 0.1 to 0.2 eV per atom above measured ones, but those of Pt's alloys with Cr or Fe (CrPt₃, FePt, FePt₃ and Fe₃Pt) lay about as far below."], "values": {"mixing_energy_meV_per_atom": 20.0, "interaction_parameter_eV_per_shared_site": 0.213, "formation_energy_eV_per_atom": -0.488, "net_spin_moment_μB_per_atom": 0.31, "mean_sizes_of_spin_moments_in_atomic_spheres_μB": {"Co": 2.2, "Pt": 0.09}, "density_g_per_cm3": 15.32, "volume_Å3_per_atom": 14.03, "volume_above_vegards_law_percent": 0.5, "mean_nearest_neighbour_distances_Å": {"Co–Co": 2.71, "Co–Zn": 2.82, "Co–Pt": 2.66, "Zn–Zn": 2.85, "Zn–Pt": 2.66}}, "structure": {"cell": {"a": 2.828, "c": 3.507}, "sites": [[{"Co": 0.25, "Zn": 0.75}, "1a", 0, 0, 0], ["Pt", "1d", 0.5, 0.5, 0.5]], "relaxed_in": "r²SCAN", "starting_structure": "one between the relaxed CoPt and PtZn, both begun in the structure of CoPt, which is a measured one from the Crystallography Open Database"}, "ground_state": {"method": "r²SCAN", "program": "dft", "energy_above_hull_meV_per_atom": 20}, "notes_on_the_results": {"notes": ["The mixing energy takes the end members on the cell's own k-points, and would be 19.7 meV per atom with them on their usual meshes. In our tests on small cells of metals, the k-points left errors of up to 4 meV per atom in the mixing energy.", "The structure is the supercell's average, in CoPt's symmetry, and the atoms lie up to 0.11 Å from its sites. A learned potential took the relaxation's first steps, and DFT finished it."]}, "run_times": {"this_property": ["r²SCAN single point, 15 runs: from 3 s (2 atoms, 2,704 k-points, light settings) to 29 s (4 atoms, 1,600 k-points, spin-polarised, light settings) on 4 vCPUs, summing to 2.8 min.", "r²SCAN single point (8 atoms, 676 k-points, spin-polarised, light settings): 11 s on 16 vCPUs (Intel Xeon).", "r²SCAN relaxation, 6 runs (spin-polarised): from 10 s (4 atoms, 686 k-points, 6 steps) to 31 s (2 atoms, 7,776 k-points, 4 steps) on 4 vCPUs, summing to 1.9 min.", "r²SCAN relaxation (4 atoms, 3,888 k-points, spin-polarised, 5 steps): 15 s on 16 vCPUs (Intel Xeon).", "r²SCAN single point (2 atoms, 2,704 k-points, spin-polarised, light settings): 28 s on 4 vCPUs (Intel Xeon).", "r²SCAN single point with band energies (2 atoms, 7,776 k-points, bands at 643 k-points, spin-polarised): 34 s on 4 vCPUs (Intel Xeon Platinum 8488C).", "r²SCAN single point with density of states (2 atoms, 5,324 k-points, spin-polarised): 14 s on 4 vCPUs (Intel Xeon 6975P-C).", "r²SCAN+SOC single point with density of states (2 atoms, 5,324 k-points): 73 s on 4 vCPUs (AMD EPYC 9R45).", "The learned potential PET-MAD, first guess at the structure, which DFT may not use (2 atoms): 9 s on 4 vCPUs (AMD EPYC).", "r²SCAN single point, 6 runs (2 atoms): from 3 s (288 k-points, spin-polarised) to 21 s (3,840 k-points) on 4 vCPUs, summing to 48 s.", "r²SCAN single point, 2 runs (spin-polarised): 18 s (2 atoms, 3,840 k-points) and 21 min (64 atoms, 120 k-points) on 16 vCPUs.", "r²SCAN relaxation, 4 runs (2 atoms): from 4 s (1,134 k-points, 4 steps) to 17 s (7,436 k-points, 6 steps) on 4 vCPUs, summing to 40 s.", "r²SCAN relaxation (64 atoms, 48 k-points, spin-polarised, 5 steps): 17 min on 16 vCPUs (Intel Xeon).", "r²SCAN single point with band energies (2 atoms, 1,536 k-points, bands at 580 k-points): 9 s on 4 vCPUs (Intel Xeon).", "The learned potential PET-OMat, relaxations of the shaken end members, with the choice of their supercell (64 atoms): 19 s on 4 vCPUs (AMD EPYC).", "icet and the learned potential PET-OMat, search for a special quasirandom structure, and its relaxation to start DFT from (64 atoms): 26 s on 4 vCPUs (AMD EPYC).", "Together these used 11 vCPU-hours.", "Of these, the runs added for a random alloy's supercell (methods run: r²SCAN, a learned potential) used 11 vCPU-hours.", "A calculation may also rest on runs that weren't added for it.", "Its runs, timed or not, include those on its pure end members."]}}